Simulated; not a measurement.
{"formula": "Ga8As7P", "space_group": "F-43m", "property": "point defect", "of": {"defect": "interstitial H"}, "method": {"name": "r²SCAN supercell at one k-point, searched from several starting structures in PBEsol, corrected for its size, and set against HSE06's band edges", "program": "VASP 6.6.1, with our DFT code for the band edges and the permittivity, and pydefect 0.10.1 for the correction", "known_error": "Hydrogen's levels were 0.07 eV from measured ones on average in eight semiconductors; formation energies were 0.5 eV off for Schottky and Frenkel pairs, nearly all in halides, and a like calculation of neutral oxygen vacancies was 0.8 eV off."}, "notes": ["Charges from +1 to −1 were calculated, in a supercell of 64 atoms whose images lie 11.3 Å apart. There, at one mean-value k-point, away from Γ, VASP relaxed twelve defect structures with PBEsol, and then, with r²SCAN, the best at each charge that the defect held. A relaxation stops, often at its first step in the second functional, once it is predicted to gain under 4 meV more in the first or 8 meV in the second, and that gain is counted. One that runs out of steps may have up to 50 meV left. The size correction (after Kumagai and Oba) uses a static permittivity of 13.2.", "H₂ is taken as no richer than at 1000 K and 1 bar, and all else is at 0 K.", "Only its likeliest places were calculated, so a lower one may have been missed. Only the nearest neighbours are listed, so longer bonds may be left out.", "The remaining notes are on the crystal's structure and ground state.", "The gap in r²SCAN is typically 20 to 30% too narrow, by our tests."], "structure": {"cell": {"a": 11.278}, "sites": [["Ga", "16e", 0.1251, 0.1251, 0.1251], ["Ga", "16e", 0.6227, 0.6227, 0.6227], ["As", "4a", 0, 0, 0], ["As", "24g", -0.0001, 0.25, 0.25], ["P", "4b", 0.5, 0.5, 0.5]], "relaxed_in": "r²SCAN", "starting_structure": "an ordered model of a disordered alloy, made by putting other elements into a structure from the Materials Project or the Crystallography Open Database and relaxing it with the learned potential PET-OMat"}, "values": {"host_band_gap_eV": 1.49, "stable_charges": [1, -1], "transition_levels": [{"charges": "+1/-1", "above_valence_band_eV": 0.91, "below_conduction_band_eV": 0.58}], "formation_energy_with_fermi_level_at_valence_band_top_eV": {"+1": 1.24, "0": 2.44, "-1": 3.06}, "formation_energy_with_fermi_level_in_mid_gap_eV": 1.98, "growth_for_these_energies": {"favours_the_defect": "most", "chemical_potentials_from_elements_at_0_K_eV": {"H": -0.71}, "in_equilibrium_with": ["H₂ gas at 1000 K and 1 bar"]}, "capture_of_a_carrier": {"charge_before": 0, "captures": "electron", "zero_phonon_line_eV": 0.87, "relaxation_energy_eV": 1.11, "mean_phonon_energy_meV": null, "huang_rhys_factor": null, "classical_barrier_to_nonradiative_capture_eV": null, "emission_peak_if_radiative_eV": null, "emission_width_at_300_K_eV": null}}, "ground_state": {"method": "r²SCAN", "program": "our DFT code", "energy_above_hull_meV_per_atom": 3, "magnetic_order": "none"}, "notes_on_the_results": {"notes": ["Aligned by the mean electrostatic potential, HSE06's valence-band top lies 0.17 eV below r²SCAN's, and its conduction-band bottom 0.24 eV above r²SCAN's, whose gap is 1.08 eV with the supercell's settings. Unless it is said below, a deep level stays put while those edges move, so its depth changes by that edge's shift.", "The level (+1/−1) takes more than one electron at once (negative U), and there the charge 0 lies 0.29 eV higher.", "At a charge of +1, it has 1 P at 1.40 Å. At a charge of −1, it has 1 Ga at 1.63 Å.", "At a charge of 0 the defect can capture an electron from the conduction-band bottom, which frees 0.87 eV. The atoms then rearrange, by 8.0 amu^½ Å in mass-weighted distance, and give 1.11 eV to phonons, which is more than that, so it gives off no light. An atom moves by 1.5 Å or more, so that distance is too long if a like site lies nearer. By the forces that set off that motion, the phonons' mean energy is 25 meV, and so the Huang–Rhys factor is 45. The two states' parabolas cross 0.01 eV up, which is the classical barrier to capture without light. Any error in HSE06's gap passes into these energies. This capture is at the level (0/−1), 0.62 eV above the valence-band top and 0.87 eV below the conduction-band bottom. That isn't among the levels above, since the state at a charge of 0 misses being stable by 0.29 eV where it comes nearest. In that state, with one unpaired electron and 63% of the atoms' spin on one Ga and one P, it has 1 P at 1.54 Å and 1 Ga at 1.75 Å. One pair of parabolas doesn't describe so long a move, so the phonons' energy, the Huang–Rhys factor and the barrier can't be trusted. In our tests in GaN, this method's emission peaks were 0.15 to 0.9 eV too low."]}, "run_times": {"this_property": ["Our DFT code, r²SCAN single point (16 atoms, 3×3×3 k-mesh): 8 s on 4 vCPUs (AMD EPYC).", "Our DFT code, HSE06 single point (16 atoms, 4×4×4 k-mesh): 50 s on 16 vCPUs (AMD EPYC).", "Our DFT code, r²SCAN single point with band energies (16 atoms, 4×4×4 k-mesh, bands at 4 k-points): 12 s on 4 vCPUs (AMD EPYC).", "Our DFT code, r²SCAN DFPT Γ-point phonons, permittivity and Born charges with their ground state (16 atoms, 4×4×4 k-mesh, 7×7×7 k-mesh for the density and further k-points of its own for the field's response): 97 s on 16 vCPUs (AMD EPYC).", "pydefect, finite-size charge corrections, 20 runs: 2 to 3 s each on 4 vCPUs, summing to 42 s.", "Its runs, timed or not, include those on the perfect crystal, and any on an element, but not those behind its hull of competing phases."]}}